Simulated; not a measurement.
{"formula": "CaPtGeO6", "space_group": "P-31c", "property": "dielectric response", "method": {"name": "PBEsol+U (U = 2.5 eV on Pt) perturbation theory, at 0 K, in its magnetic order", "program": "dft", "known_error": "In our tests of PBEsol on magnetic insulators, nearly all with a U, the electronic permittivity was typically 17% above the measured one (17 crystals, whose mean errors ran from 5 to 40%), and the static one typically 15% off, mostly too high, and at worst by about 43% (19, many measured at room temperature), but no tested crystal had a moment on a 4d or 5d metal."}, "notes": ["The indices and the reflectance, at normal incidence, hold well below the gap and above the vibrations, and the polarisability is by Clausius and Mossotti's relation. A single permittivity is a mean over directions, and the single index and the reflectance follow from the mean electronic permittivity. The principal indices are listed lowest first, and the birefringence is their spread.", "Tensors have x along a and y in the plane of a and b, and a Born tensor is that of the atom at its site's listed position, with a row for each direction of the field.", "The listed frequencies are harmonic, at Γ and transverse, with each degenerate set given once. Stability away from Γ wasn't calculated.", "The remaining notes are on the crystal's structure and ground state.", "With spin–orbit coupling a gap in r²SCAN is usually too narrow, so it needn't be nearer the real one than the gap without.", "The magnetic orders were compared without spin–orbit coupling, which is strong on Pt, and can change which is lowest.", "r²SCAN can choose the wrong magnetic order, or give one to a crystal that really has none."], "caution": "Some of these results are doubtful; see the notes after them.", "values": {"static_permittivity": 28.9, "electronic_permittivity": 22.8, "ionic_permittivity": 6.15, "refractive_index": 4.77, "principal_refractive_indices": [3.466, 5.305, 5.305], "birefringence": 1.839, "reflectance_below_the_gap": 0.427, "electronic_polarisability_Å3_per_formula_unit": 23.4, "static_permittivity_tensor": [[35.0, 0, 0], [0, 35.0, 0], [0, 0, 16.7]], "electronic_permittivity_tensor": [[28.1, 0, 0], [0, 28.1, 0], [0, 0, 12.0]], "born_charges_e": [{"site": "Ca", "mean": 2.36, "tensor": [[1.49, 0.11, 0], [-0.11, 1.49, 0], [0, 0, 4.09]]}, {"site": "Pt", "mean": -0.29, "tensor": [[-1.25, 0, 0], [0, -1.25, 0], [0, 0, 1.63]]}, {"site": "Ge", "mean": 4.09, "tensor": [[6.12, 0, 0], [0, 6.12, 0], [0, 0, 0.02]]}, {"site": "O", "mean": -1.03, "tensor": [[-0.71, -0.39, 0.86], [-2.35, -1.41, 0.39], [0.47, -0.15, -0.96]]}], "infrared_active_frequencies_cm-1": [168, 172, 191, 191, 211, 269, 277, 311, 461, 504, 513, 568, 620, 637], "permittivity_that_each_adds": [0.03, 0.03, 1.11, 0.41, 1.54, 0.21, 0.23, 0.49, 0.35, 0.06, 0.86, 0.64, 0.14, 0.04], "other_optical_frequencies_cm-1": [67, 89, 169, 229, 244, 272, 274, 303, 313, 321, 462, 509, 521, 569, 600, 602, 640, 642, 655, 663], "highest_polar_longitudinal_frequency_cm-1": 638}, "structure": {"cell": {"a": 5.067, "c": 10.054}, "sites": [["Ca", "2b", 0, 0, 0], ["Pt", "2c", "1/3", "2/3", 0.25], ["Ge", "2d", "2/3", "1/3", 0.25], ["O", "12i", 0.0089, 0.3682, 0.6469]], "relaxed_in": "r²SCAN", "starting_structure": "a calculated one from the Alexandria database"}, "ground_state": {"method": "r²SCAN", "program": "dft", "energy_above_hull_meV_per_atom": 99, "magnetic_order": "antiferromagnetic"}, "notes_on_the_results": {"notes": ["For one entry of the Born tensor of the site Pt, PBEsol+U, on its own structure, gives −1.25 e and HSE06 gives −35.00 e. So large a difference is rare in our runs, and either calculation's Born charges may be far off, as may any figure that rests on them.", "In r²SCAN the gap is under 0.3 eV, so the crystal was relaxed again in PBEsol+U, with a U of 2.5 eV on Pt. These results are for that crystal, and the structure that is given is the one from which it began. The new cell is 0.3% smaller, and its gap on the k-mesh is 0.24 eV.", "The k-mesh may be coarse for the vibrations. It wasn't refined further, since a small error in their forces would change the static permittivity by under 4%.", "The least direct gap is only 0.38 eV in PBEsol+U, whose gaps are usually too narrow, so the electronic permittivity and the figures that grow with it may be too large. In our tests r²SCAN's ε∞ was 7% above measurement in GaAs, but 29% in Cu₂O, whose band edge has d states.", "Of the 6.15 that the ions add to the mean permittivity, 1.54 comes from the vibration at 211 cm⁻¹ (kinetic energy 72% O and 19% Ge), 1.11 from that at 191 cm⁻¹ (55% Ca and 39% O) and 0.86 from that at 513 cm⁻¹ (85% O). The polar vibrations' mean frequency, weighted by what each adds and taken over inverse squares, is 253 cm⁻¹.", "The lowest optical vibration's kinetic energy is 55% Pt, 25% O and 20% Ge, and the highest one's 100% O.", "Spin–orbit coupling closes the gap in r²SCAN, so these values, which leave it out, may be far off.", "With so narrow a gap the electronic permittivity can be far off.", "The structure's symmetry forbids piezoelectricity.", "The remaining notes are on the crystal's structure and ground state.", "Without a U, the gap in r²SCAN of a compound with moments on an open d shell can be several times too narrow.", "By the formula's charges, its Pt has four 5d electrons, and in an octahedron spin–orbit coupling usually leaves such an ion with no moment (J = 0). So the real crystal may well have no moments on Pt, and no order of them. In our tests K₂OsBr₆ and Ba₂YIrO₆ kept their moments even with the coupling, though both are really non-magnetic (Warzanowski et al., doi:10.1103/PhysRevB.108.125120, 2023; and Hammerath et al., arXiv:1707.06027, 2017)."]}, "run_times": {"this_property": ["PBEsol+U single point, 9 runs (18 atoms, spin-polarised): from 11 s (32 k-points, light settings) to 85 s (48 k-points) on 4 vCPUs (Intel Xeon), summing to 5.3 min.", "PBEsol+U search for the lowest filling of the orbitals, 2 runs (18 atoms, 12 k-points, spin-polarised, light settings): 9 s each on 4 vCPUs (Intel Xeon).", "PBEsol+U relaxation (18 atoms, 108 k-points, spin-polarised, 5 steps): 13 s on 16 vCPUs (Intel Xeon).", "PBEsol+U single point with band energies, 2 runs (18 atoms, 256 k-points, spin-polarised): 26 s (bands at 73 k-points) and 31 s (bands at 28 k-points) on 16 vCPUs (Intel Xeon).", "PBEsol+U DFPT Γ-point phonons, permittivity and Born charges with their ground state (18 atoms, 256 k-points, further k-points of its own for the field's response, spin-polarised): 2.6 min on 16 vCPUs (AMD EPYC).", "Together these used 83 vCPU-minutes."]}}